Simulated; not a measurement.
{"formula": "Ti2RuPt", "space_group": "Cmcm", "property": "optical response and colour of a metal", "method": {"name": "r²SCAN", "program": "dft", "known_error": "In our tests on 21 metals, its reflectance near 633 nm missed the measured one by 4 percentage points in the median, but by 19 to 28 in copper, TiN and AuAl₂, and in an earlier test by 38 in VN."}, "notes": ["The spectrum is that of independent particles, without local fields or spin–orbit coupling. The free electrons' damping isn't calculated, but taken as 0.1 eV. The transitions between bands are smeared by 0.1 eV, and their lifetimes, which would smooth peaks and dips, are left out.", "A reflectance is a flat surface's at normal incidence, and the colour is that of its mirror reflection in daylight. They and ε are means over polarisations. The film is free-standing and has that mean ε, and the sunlight is AM1.5G. The sphere is far smaller than the wavelength, and a value for a range is a mean over photon energy. The dip is the lowest clear local minimum from 390 to 750 nm, and its place is only rough.", "The lowest plasmon is taken as the first energy at which ε₁ rises through zero with an ε₂ under 2, or under 5 if that zero is sharp. The strongest peak of energy loss can lie far higher. Over 8 eV ε₁ often grazes zero, so the plasmon can be many eV wide, and another zero could have counted. Its energy hasn't been tested against measurement."], "values": {"unscreened_plasma_energy_of_free_electrons_eV": 3.69, "least_unscreened_plasma_energy_over_polarisations_eV": 3.06, "polarisation_of_plasmon_and_onset": "along a", "lowest_plasmon_eV": 12.99, "interband_onset_eV": null, "reflectance_percent": {"450 nm": 54, "550 nm": 52, "633 nm": 54, "650 nm": 55}, "permittivity_at_633_nm": {"ε1": 5.1, "ε2": 24}, "dip_in_reflectance": {"wavelength_nm": 510, "reflectance_percent": 52}, "interband_ε2": {"0.5 eV": 29, "0.75 eV": 31, "1 eV": 36, "1.25 eV": 42, "1.5 eV": 36, "2 eV": 24, "3 eV": 27, "5 eV": 11}, "colour_CIELAB": {"L*": 77, "a*": 2, "b*": -1, "C*": 2}, "sunlight_absorbed_by_an_opaque_piece_percent": 43, "daylight_through_a_10_nm_film_percent": 19, "width_of_hyperbolic_range_eV": 0.0, "absorption_of_a_small_sphere_in_water_um2_per_um3": {"400 to 700 nm": 9.0, "700 to 1350 nm": 3.4}, "mean_interband_ε2_from_800_to_2500_nm": 35}, "structure": {"cell": {"a": 5.924, "b": 9.222, "c": 4.419}, "sites": [["Ti", "8g", 0.241, 0.1115, 0.25], ["Ru", "4c", 0, 0.3792, 0.25], ["Pt", "4c", 0, 0.8394, 0.25]], "relaxed_in": "r²SCAN", "starting_structure": "a calculated one from the Alexandria database"}, "ground_state": {"method": "r²SCAN", "program": "dft", "energy_above_hull_meV_per_atom": 65, "magnetic_order": "none"}, "notes_on_the_results": {"notes": ["The free electrons' plasma energy is 3.69 eV (4.0 along a, 3.9 along b and 3.1 along c). The plasmon is given for light polarised along a, where the crystal conducts best. That polarisation's ε₁ first rises through zero at 0.68 eV, but with an ε₂ of 38 that is too damped to count as a plasmon. The lowest zero that is sharp, or has little loss, is the plasmon at 12.99 eV.", "Up to 8 eV, the mean ε₂ of the transitions between bands has local peaks of 42 at 1.2 eV and 27 at 3.0 eV. For light polarised along a, the ε₂ of the transitions between bands is already over 1 at 0.3 eV, the lowest energy that is looked at, so no onset is given. A clear window, in which it stays under 1 just above the plasmon, is looked for only where the plasmon lies under 5 eV.", "At 633 nm, depending on the polarisation, it reflects 54% along a, 52% along b and 57% along c, a contrast of 5 points.", "The absorption of a small sphere of it in water has no strong, clear peak between 0.5 and 5 eV, but rises to 48 μm² per μm³ by 5 eV. The sphere's plasmon needs ε₁ near −3.5 and a small ε₂.", "From 3.45 eV to 3.75 eV, ε₁ is negative for one polarisation and positive for another, and that is the widest of several such stretches. But to count as hyperbolic it has to be larger in size than ε₂ in both, and no such range is 0.05 eV wide. Within that stretch it comes nearest at 3.60 eV, where ε is −4.2 + 23i along a, −1.2 + 22i along b and 0.99 + 22i along c."]}, "run_times": {"this_property": ["r²SCAN single point with independent-particle optics (8 atoms, 512 k-points, 138 bands, k·p interpolation between the k-points): 75 s on 4 vCPUs (Intel Xeon)."]}}